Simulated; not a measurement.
{"formula": "Sc6NiTe2", "space_group": "P-62m", "property": "surface energy and work function", "of": {"face": "(1 1 -2 0)", "terminations": ["Sc, with 2 Sc at 2.12 Å beneath it as cut", "Sc, with 2 Sc at 0.32 Å and NiTe2 at 1.84 Å beneath it as cut"]}, "method": {"name": "r²SCAN on a slab", "program": "dft", "known_error": "In our r²SCAN tests on four faces of Fe and Ni, work functions were 0.25 to 1.0 eV too low, and Fe's mean surface energy matched measurement; other magnets' are untested."}, "notes": ["Those differ slightly, which adds to the error of any difference between the runs, and can by itself fail a check.", "The slab was started in the crystal's magnetic order, and no other was tried at the face.", "The surface stress is rough: in our test on one face of a metal, it went from 0.8 to 1.9 N/m with the mesh and the thickness.", "The cut isn't flat, but goes round some atoms.", "The cut breaks 23.9 Sc–Te (3.03 to 3.04 Å) and 15.9 Sc–Sc (3.43 Å) bonds per nm², for the two new faces together.", "The slab's two sides differ, so its energy and stress are their means, and any pair of numbers is in the order of the terminations.", "The slab is bare and stoichiometric. A learned potential (PET-OMat) chose its cut and starting positions, from which r²SCAN relaxed it, with its middle held. A reconstruction may have been missed, and no other thickness was tried.", "The values leave out spin–orbit coupling."], "caution": "The crystal's structure or ground state is in some doubt; see the notes after the results.", "values": {"mean_surface_energy_J_per_m2": 1.03, "work_function_eV": [3.21, 3.36], "mean_tensile_surface_stress_averaged_over_directions_N_per_m": 0.1, "outer_atoms_move_out_from_slab_middle_A": [{"Sc": -0.17}, {"Sc": 0.09}]}, "structure": {"cell": {"a": 7.75, "c": 3.747}, "sites": [["Sc", "3f", 0.3918, 0, 0], ["Sc", "3g", 0.7632, 0, 0.5], ["Ni", "1a", 0, 0, 0], ["Te", "2d", "1/3", "2/3", 0.5]], "relaxed_in": "r²SCAN", "starting_structure": "a calculated one from the Materials Project", "slab": {"atoms": 27, "thickness_A": 11.6, "surface_cell": {"a": 3.75, "b": 13.42, "gamma": 90.0}}}, "ground_state": {"method": "r²SCAN", "program": "dft", "energy_above_hull_meV_per_atom": 0, "magnetic_order": "ferromagnetic", "kind_of_order_is_decided_in_this_method": false}, "notes_on_the_results": {"notes": ["Another cut of this face gives 0.98 J/m², as the mean of its two sides.", "The remaining notes are on the crystal's structure and ground state.", "The magnetic order is undecided, since the lowest states are too close to rank with confidence. DFT often gives a metal weak moments that the real one lacks, so this one's may not be real."]}, "run_times": {"this_property": ["The learned potential PET-OMat, first guess at the structure, which DFT may not use (9 atoms): 8 s on 4 vCPUs (Intel Xeon).", "The learned potential PET-OMat, screening and relaxations of candidate slabs, 3 runs (at most 96 atoms): from 24 s (1 face) to 3.0 min (9 faces) on 16 vCPUs, summing to 4.3 min.", "r²SCAN relaxation in a fixed cell (18 atoms, 50 k-points, spin-polarised, cell with vacuum, 5 steps): 13 min on 4 vCPUs (Intel Xeon Platinum 8259CL).", "r²SCAN relaxation in a fixed cell, 3 runs (27 atoms, spin-polarised, cell with vacuum): from 82 s (25 k-points, 5 steps) to 3.1 min (30 k-points, 4 steps) on 16 vCPUs (AMD EPYC), summing to 7.2 min.", "r²SCAN single point, 5 runs (spin-polarised): from 35 s (9 atoms, 882 k-points) to 3.6 min (18 atoms, 105 k-points, cell with vacuum) on 16 vCPUs, summing to 11 min.", "r²SCAN single point, 2 runs (9 atoms, spin-polarised): 11 min (1,050 k-points) and 30 min (1,275 k-points) on 4 vCPUs (Intel Xeon 6975P-C).", "Together these used 9.7 vCPU-hours.", "These runs were for 4 cuts of its faces together."]}}